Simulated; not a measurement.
{"formula": "CaHPO4", "space_group": "P1", "property": "electronic permittivity and Born charges", "method": {"name": "HSE06 perturbation theory, with the ions held, on the structure from r²SCAN", "program": "dft", "known_error": "In our tests of HSE06 on 19 crystals without moments, the electronic permittivity was typically 2% from the measured one, and at worst 35% too low, but no tested crystal was molecular or hydrogen-bonded."}, "notes": ["The indices and the reflectance, at normal incidence, hold well below the gap and above the vibrations, and the polarisability is by Clausius and Mossotti's relation. A single permittivity is a mean over directions, and the single index and the reflectance follow from the mean electronic permittivity. The principal indices are listed lowest first, and the birefringence is their spread.", "Tensors have x along a and y in the plane of a and b, and a Born tensor is that of the atom at its site's listed position, with a row for each direction of the field. An element's sites are numbered in the structure's order.", "The structure's stability wasn't tested in HSE06.", "The remaining notes are on the crystal's structure and ground state.", "The gap in r²SCAN is typically 20 to 30% too narrow, by our tests."], "caution": "The crystal's structure or ground state is in some doubt; see the notes after the results.", "values": {"electronic_permittivity": 2.6, "refractive_index": 1.61, "principal_refractive_indices": [1.595, 1.612, 1.631], "birefringence": 0.037, "reflectance_below_the_gap": 0.055, "electronic_polarisability_Å3_per_formula_unit": 6.43, "electronic_permittivity_tensor": [[2.6, -0.04, -0.01], [-0.04, 2.62, -0.04], [-0.01, -0.04, 2.59]], "born_charges_e": [{"site": "Ca1", "mean": 2.5, "tensor": [[2.58, -0.05, -0.12], [0.02, 2.56, 0.1], [-0.11, 0.14, 2.34]]}, {"site": "Ca2", "mean": 2.5, "tensor": [[2.6, -0.13, -0.08], [-0.01, 2.55, 0.09], [-0.16, 0.16, 2.35]]}, {"site": "Ca3", "mean": 2.5, "tensor": [[2.53, 0.11, 0.05], [0.01, 2.44, 0.04], [0.01, -0.08, 2.53]]}, {"site": "Ca4", "mean": 2.49, "tensor": [[2.56, 0.08, 0.06], [0.01, 2.44, 0.04], [0.06, -0.05, 2.46]]}, {"site": "H1", "mean": 0.84, "tensor": [[0.71, -0.63, 0.12], [-0.56, 1.48, -0.14], [0.11, -0.16, 0.34]]}, {"site": "H2", "mean": 0.87, "tensor": [[0.3, 0.05, -0.14], [0.24, 0.7, -0.87], [-0.34, -0.56, 1.63]]}, {"site": "H3", "mean": 0.83, "tensor": [[0.38, 0.06, -0.19], [0.08, 0.58, -0.58], [-0.18, -0.51, 1.52]]}, {"site": "H4", "mean": 0.88, "tensor": [[0.72, -0.69, 0.1], [-0.59, 1.58, -0.16], [0.11, -0.2, 0.32]]}, {"site": "P1", "mean": 3.36, "tensor": [[3.55, -0.02, 0.03], [-0.03, 3.34, -0.22], [0.02, -0.09, 3.19]]}, {"site": "P2", "mean": 3.37, "tensor": [[3.39, -0.09, 0.01], [-0.18, 3.4, 0.19], [0.08, -0.11, 3.33]]}, {"site": "P3", "mean": 3.33, "tensor": [[3.32, 0.05, -0.09], [-0.16, 3.21, 0.08], [0.33, -0.03, 3.45]]}, {"site": "P4", "mean": 3.36, "tensor": [[3.51, 0.01, 0.06], [-0.04, 3.32, -0.19], [0, -0.12, 3.24]]}, {"site": "O1", "mean": -1.69, "tensor": [[-1.77, 0.43, 0.02], [0.48, -2.22, -0.07], [0.03, -0.05, -1.09]]}, {"site": "O2", "mean": -1.73, "tensor": [[-1.68, -0.36, -0.22], [-0.39, -1.97, -0.24], [-0.2, -0.27, -1.53]]}, {"site": "O3", "mean": -1.73, "tensor": [[-1.66, -0.37, -0.21], [-0.43, -2.01, -0.22], [-0.21, -0.26, -1.52]]}, {"site": "O4", "mean": -1.66, "tensor": [[-1.67, 0.43, 0.02], [0.47, -2.2, -0.06], [0.04, -0.04, -1.12]]}, {"site": "O5", "mean": -1.59, "tensor": [[-1.23, 0.43, -0.38], [0.41, -1.55, 0.39], [-0.29, 0.31, -1.99]]}, {"site": "O6", "mean": -1.63, "tensor": [[-2.0, -0.16, -0.43], [-0.15, -1.23, -0.3], [-0.41, -0.25, -1.66]]}, {"site": "O7", "mean": -1.65, "tensor": [[-2.17, -0.19, 0.38], [-0.17, -1.3, 0.24], [0.38, 0.19, -1.49]]}, {"site": "O8", "mean": -1.68, "tensor": [[-1.28, 0.45, 0.22], [0.4, -1.72, -0.34], [0.15, -0.23, -2.03]]}, {"site": "O9", "mean": -1.64, "tensor": [[-1.95, -0.32, 0.21], [-0.35, -1.69, 0.21], [0.17, 0.21, -1.28]]}, {"site": "O10", "mean": -1.63, "tensor": [[-1.14, 0.31, 0.06], [0.3, -2.07, 0.58], [0.06, 0.54, -1.67]]}, {"site": "O11", "mean": -1.77, "tensor": [[-1.53, 0.4, 0.09], [0.46, -2.08, 0.36], [0.05, 0.34, -1.71]]}, {"site": "O12", "mean": -1.64, "tensor": [[-1.46, -0.35, 0.38], [-0.4, -1.66, 0.64], [0.37, 0.61, -1.81]]}, {"site": "O13", "mean": -1.7, "tensor": [[-1.37, 0.44, 0.32], [0.44, -1.66, -0.22], [0.19, -0.1, -2.08]]}, {"site": "O14", "mean": -1.67, "tensor": [[-2.17, -0.15, 0.42], [-0.15, -1.29, 0.26], [0.4, 0.23, -1.55]]}, {"site": "O15", "mean": -1.77, "tensor": [[-1.87, -0.21, -0.35], [-0.16, -1.3, 0.02], [-0.41, 0.03, -2.14]]}, {"site": "O16", "mean": -1.62, "tensor": [[-1.21, 0.47, -0.35], [0.43, -1.65, 0.39], [-0.27, 0.35, -2.02]]}]}, "measured": ["Measured on CaHPO4 (monetite, P-1): refractive index 1.614 (at 589 nm, single listed index)."], "structure": {"cell": {"a": 6.63, "b": 6.913, "c": 7.003, "alpha": 75.92, "beta": 83.64, "gamma": 88.43}, "sites": [["Ca", "1a", 0, 0, 0], ["Ca", "1a", 0.1229, 0.4108, 0.5453], ["Ca", "1a", 0.395, 0.8995, 0.6055], ["Ca", "1a", 0.7236, 0.5485, 0.939], ["H", "1a", 0.3056, 0.2559, 0.218], ["H", "1a", 0.5622, 0.7005, 0.2961], ["H", "1a", 0.6759, 0.2366, 0.8138], ["H", "1a", 0.8261, 0.1736, 0.3173], ["P", "1a", 0.1833, 0.5012, 0.986], ["P", "1a", 0.5034, 0.9983, 0.0608], ["P", "1a", 0.6124, 0.4059, 0.4768], ["P", "1a", 0.9389, 0.9171, 0.5476], ["O", "1a", 0.0389, 0.6697, 0.0111], ["O", "1a", 0.0494, 0.0586, 0.6408], ["O", "1a", 0.0682, 0.3559, 0.9012], ["O", "1a", 0.0823, 0.7486, 0.5205], ["O", "1a", 0.2293, 0.3877, 0.2053], ["O", "1a", 0.3497, 0.9857, 0.9214], ["O", "1a", 0.3826, 0.5702, 0.8622], ["O", "1a", 0.4075, 0.0442, 0.252], ["O", "1a", 0.444, 0.2551, 0.5583], ["O", "1a", 0.5018, 0.6173, 0.4319], ["O", "1a", 0.6444, 0.816, 0.1], ["O", "1a", 0.6621, 0.177, 0.9615], ["O", "1a", 0.7299, 0.3813, 0.2838], ["O", "1a", 0.7374, 0.8486, 0.6676], ["O", "1a", 0.7601, 0.4045, 0.6313], ["O", "1a", 0.8982, 0.0382, 0.3293]], "relaxed_in": "r²SCAN", "starting_structure": "a calculated one from the Materials Project"}, "ground_state": {"method": "r²SCAN", "program": "dft", "energy_above_hull_meV_per_atom": 0, "magnetic_order": "none"}, "notes_on_the_results": {"notes": ["The remaining notes are on the crystal's structure and ground state.", "Learned potentials relaxed some other structures of this formula and put them higher, and DFT didn't calculate them, so one may still be lower."]}, "run_times": {"this_property": ["HSE06 single point (28 atoms, 12 k-points): 36 s on 16 vCPUs (Intel Xeon).", "HSE06 DFPT permittivity and Born charges with their ground state (28 atoms, 12 k-points, further k-points of its own for the field's response): 2.0 min on 16 vCPUs (Intel Xeon).", "Together these used 41 vCPU-minutes."]}}